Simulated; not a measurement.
{"formula": "LaV2O6(IO3)", "space_group": "Pbcm", "property": "point defect", "of": {"defect": "O vacancy", "site": ["O", "4d", 0.4773, 0.9953, 0.25]}, "method": {"name": "HSE06 supercell at one k-point, with the atoms held where r²SCAN left them after a search in PBEsol, and corrected for its size", "program": "VASP 6.6.1, with our DFT code for the band gap and the permittivities, and pydefect 0.10.1 for the correction", "known_error": "Seven anion vacancies' levels were 0.5 eV from measured ones on average."}, "notes": ["VASP then ran HSE06 on four of the defect's structures and on the perfect cell, with the atoms held. Those are the states that were stable in r²SCAN or might become so, and the hybrid hasn't tested any other charge. The valence-band top is the perfect cell's highest level, moved by r²SCAN's step from its k-point to the true top, and the gap of 4.0 eV is HSE06's by our DFT code. These values leave out spin–orbit coupling, which hardly changes the ground state's gap.", "The remaining notes are on the crystal's structure and ground state.", "In our tests on thirteen oxides of pentavalent V, the gap in r²SCAN was from 13% narrower than the measured one to 30% wider, and more often wider."], "caution": "Some of these results are doubtful; see the notes after them.", "values": {"host_band_gap_eV": 3.95, "stable_charges": [2, 1, 0, -1], "transition_levels": [{"charges": "+2/+1", "above_valence_band_eV": 1.85, "below_conduction_band_eV": 2.1}, {"charges": "+1/0", "above_valence_band_eV": 1.91, "below_conduction_band_eV": 2.04}, {"charges": "0/-1", "above_valence_band_eV": 3.25, "below_conduction_band_eV": 0.71}]}, "structure": {"cell": {"a": 7.105, "b": 14.63, "c": 7.285}, "sites": [["La", "4d", 0.1521, 0.0485, 0.25], ["V", "4c", 0.4726, 0.25, 0], ["V", "4d", 0.1789, 0.7711, 0.25], ["I", "4d", 0.2961, 0.4421, 0.25], ["O", "4c", 0.7442, 0.25, 0], ["O", "4d", 0.0095, 0.6951, 0.25], ["O", "4d", 0.0833, 0.8735, 0.25], ["O", "4d", 0.4619, 0.7768, 0.25], ["O", "4d", 0.4773, 0.9953, 0.25], ["O", "8e", 0.1761, 0.5082, 0.0718], ["O", "8e", 0.3404, 0.1591, 0.0416]], "relaxed_in": "r²SCAN", "starting_structure": "a measured one from the Crystallography Open Database"}, "ground_state": {"method": "r²SCAN", "program": "our DFT code", "energy_above_hull_meV_per_atom": 0, "magnetic_order": "none"}, "notes_on_the_results": {"notes": ["Charges from +2 to −2 were calculated, in a supercell of 104 atoms whose images lie 10.2 Å apart. There, at one mean-value k-point, away from Γ, VASP relaxed ten defect structures with PBEsol, and then, with r²SCAN, the best at each charge that the defect held. A relaxation stops, often at its first step in the second functional, once it is predicted to gain under 4 meV more in the first or 8 meV in the second, and that gain is counted. One that runs out of steps may have up to 50 meV left. The size correction (after Kumagai and Oba) uses a static permittivity of 12 to 22 by axis. Of three sites it is on the one that is lowest at a charge of +2, by 1.41 and 2.09 eV in PBEsol. Its other charges were started only there, and on another site its levels may differ. Of the seven sites that O has, only three were calculated.", "As the Fermi level rises through the gap, the defect's charge goes from +2 to +1, then 0, then −1. (+2/+1) lies 1.85 eV above the valence-band top and 2.10 eV below the conduction-band bottom. (+1/0) lies 1.91 eV above the valence-band top and 2.04 eV below the conduction-band bottom. (0/−1) lies 3.25 eV above the valence-band top and 0.71 eV below the conduction-band bottom.", "Counting from the valence-band top, the study from r²SCAN's energies, in the same gap, has (+2/+1) at 1.71 eV; (+1/0) at 1.97 eV; (0/−1) at 3.23 eV.", "At a charge of +2, its nearest I (at first 1.79 Å away) moves about 0.6 Å outwards. At a charge of +1, with one unpaired electron and 87% of the atoms' spin on one I and two O, its nearest I (at first 1.79 Å away) moves about 0.1 Å outwards. At a charge of 0, its nearest I (at first 1.79 Å away) moves about 0.15 Å inwards. At a charge of −1, with one unpaired electron and 67% of the atoms' spin on one V, its nearest I (at first 1.79 Å away) moves about 0.2 Å inwards.", "At a charge of −1, HSE06 leaves a force of 1.7 eV/Å, net of any in the perfect cell, on an atom, so that state might gain up to some tenths of an eV by relaxing.", "The charge +1 is stable by only 0.03 eV, which is within this method's error, so it may not be stable at all. In the study in r²SCAN, the last electron at a charge of −1 is bound hardly more deeply, if at all, than one that traps itself in the perfect crystal, which gains 0.63 eV with its self-interaction avoided. So it may belong or pass to the host, and that charge may not be stable. In such a compound of V, HSE06's gap may be too wide as well as too narrow, and the levels' depths err with it."]}, "run_times": {"this_property": ["Our DFT code, r²SCAN single point (52 atoms, 18 k-points): 28 s on 4 vCPUs (AMD EPYC).", "Our DFT code, HSE06 single point with band energies (52 atoms, 18 k-points, bands at 1 k-point): 7.7 min on 32 vCPUs (AMD EPYC).", "Our DFT code, r²SCAN single point with band energies (52 atoms, 24 k-points, bands at 4 k-points): 16 s on 16 vCPUs (AMD EPYC).", "Our DFT code, r²SCAN DFPT Γ-point phonons, permittivity and Born charges with their ground state (52 atoms, 24 k-points, further k-points of its own for the field's response): 6.4 min on 16 vCPUs (AMD EPYC).", "pydefect, finite-size charge corrections, 15 runs: 2 to 5 s each on 4 vCPUs, summing to 43 s.", "Its runs, timed or not, include those on the perfect crystal, and the semilocal search for the defect's structures."]}}